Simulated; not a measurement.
{"property": "hyperfine couplings of a paramagnetic defect, as ESR and ENDOR would see them", "host": "β-Si₃N₄", "formula": "Si3N4", "defect": "Al on a site of Si next to an interstitial O", "symbol": "Al_Si–O_i", "charge": 0, "spin_S": "1/2", "method": "Every coupling is calculated by DFT, and not measured, in the plane-wave PAW program VASP 6.6.1 (a patched build), with the tensors as in Szász, Hornos, Marsman and Gali (Phys. Rev. B 88, 075202). Each is under its method's name: the screened hybrid HSE06; DD-PBE0, an unscreened hybrid with a share of 1/ε∞ = 0.248 of exact exchange (with ε∞ from r²SCAN in our DFT code); the meta-GGA r²SCAN; or the GGA PBEsol. With less exact exchange a trapped carrier tends to spread further. The cell has 168 sites, on r²SCAN's lattice from our DFT code, with the Γ point alone, a cutoff of 400 eV and the PAW files Al_GW, N, O and Si_GW. The starting structure and the spin came from an earlier search over sites, shapes and spins, in r²SCAN and HSE06 in our DFT code. HSE06 relaxed it at that spin, aiming at forces under 0.05 eV/Å. Each method was then made self-consistent at that one structure and spin, from HSE06's orbitals. The contact term includes VASP's perturbative term for the core's polarisation at N and O, which VASP finds with a GGA's potential in every method. It leaves out the frozen core's polarisation at Al and Si. The calculation is scalar-relativistic, with no spin–orbit coupling, and so has no g shift and no orbital term. It has no vibrations either. Nuclear spins, moments and abundances are from EasySpin's table, after Stone (IAEA INDC(NDS)-0658 and 0650).", "lab_check": "For nuclei other than transition-metal guests' own, the method passed its check against 73 measured couplings of 45 centres: HSE06's median error in a coupling's size was 7%, with 65 within 30%. DD-PBE0's was 7%, r²SCAN's 10% and PBEsol's 19%. HSE06's median error in 16 measured quadrupole couplings' sizes was 8%, and 58 of 71 centres had the point group of their source's model. Signs weren't checked, and many of the measured values were read from abstracts or from others' tables. Another 8 measured centres have no finished calculation.", "known_error": "In tests in HSE06 on a few centres, the largest coupling of the atom with the most spin changed by up to 7% in a cell twice as large (5 centres, in SiC, AlN, Si₃N₄ and HfO₂), by up to 3% with a higher cutoff and finer grids (9 centres), and by under 1% when relaxed further (10). In the first two of those tests, weaker couplings changed by up to 11% and 6%. All of those were at the Γ point. For five more centres in smaller cells of InGaZnO₄, In₂O₃ and ZnO, three of them at a mean-value point, the higher cutoff and finer grids changed none by over 4%. In narrower gaps the spin reaches further, and the errors are larger: for Se⁺ in Si, in PBEsol, 512 sites on a mesh changed the nearest Si's coupling by about 20%, and a weaker one by over a factor of two. Each PAW file was tested on a few small radicals or free ions, against all-electron X2C in PySCF in the same functional, with the coupling's operator by our own code. Each isotope below has VASP's error in a for the worst test with s-like spin, and for the worst with pure p or d spin, whose a comes from polarisation alone, where there was such a test. Those errors are percentages of the all-electron HSE06 value, and a positive one lies on the side away from zero. With p or d spin, much of r²SCAN's and PBEsol's difference from HSE06 in a is this error in the core's treatment, so b and the atoms' spins compare the functionals more fairly. The field gradients weren't tested in that way. Quadrupole couplings of B, Zn, Ga, Ge and In may be somewhat off. Searching 61 defects again, with three times the random moves, found a lower state at 7 of their 183 stable charges (4%).", "definitions": "Couplings are for H = S·A·I, with the state's whole spin S, and include the sign of the isotope's magnetic moment. The isotropic part a is the contact term. The axial part b is half of the dipolar principal value of largest size, so an axial tensor has a + 2b along its axis and a − b across it. At g = 2, 28.0 MHz splits a line by 1 mT. Vzz is the electric field gradient's principal value of largest size, and η is |Vxx − Vyy|/|Vzz|. In the methods other than HSE06, b and Vzz are from the principal values whose axes lie nearest to HSE06's. An atom's spin is the net spin, in electrons, of all the space that is nearer to it than to any other atom, so a vacancy's is shared among its neighbours. The parts by angular momentum are those within its PAW sphere, which misses much of a diffuse orbital and can take in some of a neighbour's. Places are in Å from the defect's middle. They and the axes are in the Cartesian frame of the primitive cell below. A small v is a vacancy.", "notes": ["The quadrupole coupling of Al may be somewhat too small, through its PAW file."], "structure_in_HSE06": {"in_words": "One O lies between the sites, with 1 N at 1.44 Å and 1 Al at 1.99 Å. One Al lies on a 4-fold site of Si, with 4 N at 1.80 to 1.99 Å and 1 O at 1.99 Å. Those two atoms are 1.99 Å apart.", "atoms_as_element_x_y_z_spin": ["O -0.63 -0.76 -0.14 0.47", "Al 0.63 0.76 0.14 0.00", "N 0.72 -1.22 0.06 0.04", "N 2.34 1.32 0.10 0.00", "N -0.20 1.17 1.69 0.00", "N -0.21 1.12 -1.46 0.39"]}, "spin_on_all_atoms_by_element": {"HSE06": {"Al": 0.0, "N": 0.52, "O": 0.47, "Si": 0.02}, "DD-PBE0": {"Al": 0.0, "N": 0.52, "O": 0.47, "Si": 0.02}, "r²SCAN": {"Al": 0.0, "N": 0.57, "O": 0.42, "Si": 0.01}, "PBEsol": {"Al": 0.0, "N": 0.6, "O": 0.37, "Si": 0.03}}, "isotopes": {"¹⁷O": {"I": "5/2", "γ/2π_MHz/T": -5.774, "Q_barn": -0.0256, "natural_abundance_percent": 0.038, "tests_on_radicals": {"with s-like spin": {"all_electron_a_in_HSE06_MHz": -275, "VASP's_error_percent": {"HSE06": 3, "r²SCAN": 15, "PBEsol": 6}}, "with pure p spin": {"all_electron_a_in_HSE06_MHz": -58.8, "VASP's_error_percent": {"HSE06": 5, "r²SCAN": 69, "PBEsol": 19}}, "VASP's_error_in_b_in_HSE06_percent": 2}}, "²⁷Al": {"I": "5/2", "γ/2π_MHz/T": 11.103, "Q_barn": 0.1466, "natural_abundance_percent": 100.0, "tests_on_radicals": {"with s-like spin": {"all_electron_a_in_HSE06_MHz": 640, "VASP's_error_percent": {"HSE06": -1, "r²SCAN": -5, "PBEsol": 0}}, "with pure p spin": {"all_electron_a_in_HSE06_MHz": -118, "VASP's_error_percent": {"HSE06": 4, "r²SCAN": 11, "PBEsol": -4}}, "VASP's_error_in_b_in_HSE06_percent": 0}}, "¹⁴N": {"I": "1", "γ/2π_MHz/T": 3.078, "Q_barn": 0.02044, "natural_abundance_percent": 99.632, "tests_on_radicals": {"with s-like spin": {"all_electron_a_in_HSE06_MHz": 127, "VASP's_error_percent": {"HSE06": 2, "r²SCAN": 13, "PBEsol": 5}}, "with pure p spin": {"all_electron_a_in_HSE06_MHz": 26.2, "VASP's_error_percent": {"HSE06": 6, "r²SCAN": 67, "PBEsol": 22}}, "VASP's_error_in_b_in_HSE06_percent": 3}}, "²⁹Si": {"I": "1/2", "γ/2π_MHz/T": -8.465, "natural_abundance_percent": 4.6832, "tests_on_radicals": {"with s-like spin": {"all_electron_a_in_HSE06_MHz": -416, "VASP's_error_percent": {"HSE06": 1, "r²SCAN": -5, "PBEsol": 2}}, "with pure p spin": {"all_electron_a_in_HSE06_MHz": -145, "VASP's_error_percent": {"HSE06": 3, "r²SCAN": -15, "PBEsol": 8}}, "VASP's_error_in_b_in_HSE06_percent": -1}}}, "about_the_shells": "No symmetry was imposed on the runs. The approximate point group has those of the crystal's operations that keep the nearby atoms within 0.07 Å (0.2 Å in a flexible network, if its bonds match), and the main spins and their couplings within 15%, in HSE06 or on a mesh if one was run. Spins and tensors are averaged over it, since the supercell and its k-point often have less symmetry than the defect. Where they split like nuclei by more than that, the group found is too low. A shell is the nuclei of one element that lie about as far from the defect's middle and whose principal values match within about 5% of the largest, by symmetry or by chance. Its values are their mean, and its place, neighbours and axis are those of one of them. Only the defect's own atoms, those with the most spin and the most strongly coupled are given, and none that lies nearly as close to the defect's image in the next cell. The values are for one frozen structure, whose spin can be gathered on fewer atoms than ESR finds. A real centre that hops or tunnels between like distortions shows their average, and one on another of the host's sites may differ.", "approximate_point_group": "C1", "shells": [{"nucleus": "¹⁷O", "count": 1, "role": "the defect's own and the one with the most spin in HSE06", "place_Å": "-0.63 -0.76 -0.14", "neighbours": "1 N at 1.44 Å and 1 Al at 1.99 Å", "spin_on_each_atom": {"HSE06": 0.468, "DD-PBE0": 0.469, "r²SCAN": 0.418, "PBEsol": 0.372}, "spin_in_its_sphere_in_HSE06": {"s": 0.008, "p": 0.414}, "isotropic_a_MHz": {"HSE06": -42.9, "DD-PBE0": -42.1, "r²SCAN": -57.3, "PBEsol": -20.5}, "core's_part_of_a_in_HSE06_MHz": 70.5, "axial_b_MHz": {"HSE06": -81.6, "DD-PBE0": -81.8, "r²SCAN": -73.0, "PBEsol": -62.3}, "principal_values_in_HSE06_MHz": [-206, 40.1, 37.4], "axis_of_b_in_HSE06": "-0.33 -0.65 0.68", "quadrupole_coupling_eQVzz/h_MHz": {"HSE06": 14.5, "DD-PBE0": 14.5, "r²SCAN": 13.7, "PBEsol": 12.5}, "η_in_HSE06": 0.89}, {"nucleus": "²⁷Al", "count": 1, "role": "the defect's own", "place_Å": "0.63 0.76 0.14", "from_the_nearest_atom_with_the_most_spin_Å": 1.99, "neighbours": "4 N at 1.80 to 1.99 Å and 1 O at 1.99 Å", "spin_on_each_atom": {"HSE06": -0.004, "DD-PBE0": -0.004, "r²SCAN": -0.003, "PBEsol": 0.0}, "spin_in_its_sphere_in_HSE06": {"s": -0.002, "p": -0.005}, "isotropic_a_MHz": {"HSE06": -20.0, "DD-PBE0": -20.1, "r²SCAN": -16.7, "PBEsol": -12.6}, "axial_b_MHz": {"HSE06": 0.59, "DD-PBE0": 0.59, "r²SCAN": 0.54, "PBEsol": 0.61}, "principal_values_in_HSE06_MHz": [-21.0, -20.1, -18.8], "axis_of_b_in_HSE06": "-0.24 0.55 0.80", "quadrupole_coupling_eQVzz/h_MHz": {"HSE06": 17.7, "DD-PBE0": 17.7, "r²SCAN": 17.0, "PBEsol": 17.1}, "η_in_HSE06": 0.26}, {"nucleus": "¹⁴N", "count": 1, "place_Å": "-0.21 1.12 -1.46", "from_the_nearest_atom_with_the_most_spin_Å": 2.33, "neighbours": "2 Si at 1.73 to 1.74 Å and 1 Al at 1.84 Å", "spin_on_each_atom": {"HSE06": 0.388, "DD-PBE0": 0.389, "r²SCAN": 0.376, "PBEsol": 0.322}, "spin_in_its_sphere_in_HSE06": {"s": 0.012, "p": 0.269}, "isotropic_a_MHz": {"HSE06": 20.2, "DD-PBE0": 20.0, "r²SCAN": 27.3, "PBEsol": 12.2}, "core's_part_of_a_in_HSE06_MHz": -20.1, "axial_b_MHz": {"HSE06": 20.3, "DD-PBE0": 20.3, "r²SCAN": 19.8, "PBEsol": 16.2}, "principal_values_in_HSE06_MHz": [60.8, -0.16, 0.04], "axis_of_b_in_HSE06": "0.34 0.89 -0.31", "quadrupole_coupling_eQVzz/h_MHz": {"HSE06": -1.69, "DD-PBE0": -1.7, "r²SCAN": -1.59, "PBEsol": -1.32}, "η_in_HSE06": 0.79}, {"nucleus": "²⁹Si", "count": 1, "place_Å": "0.85 -2.12 1.62", "from_the_nearest_atom_with_the_most_spin_Å": 2.67, "neighbours": "4 N at 1.71 to 1.81 Å", "spin_on_each_atom": {"HSE06": 0.009, "DD-PBE0": 0.009, "r²SCAN": 0.009, "PBEsol": 0.01}, "spin_in_its_sphere_in_HSE06": {"s": 0.002, "p": 0.006, "d": 0.002}, "isotropic_a_MHz": {"HSE06": -21.1, "DD-PBE0": -21.4, "r²SCAN": -23.8, "PBEsol": -25.5}, "axial_b_MHz": {"HSE06": -2.73, "DD-PBE0": -2.74, "r²SCAN": -2.63, "PBEsol": -2.58}, "principal_values_in_HSE06_MHz": [-26.5, -18.4, -18.2], "axis_of_b_in_HSE06": "0.19 -0.48 0.86"}, {"nucleus": "²⁹Si", "count": 1, "place_Å": "0.65 0.59 -2.85", "from_the_nearest_atom_with_the_most_spin_Å": 3.29, "neighbours": "4 N at 1.73 to 1.74 Å", "spin_on_each_atom": {"HSE06": 0.006, "DD-PBE0": 0.006, "r²SCAN": 0.004, "PBEsol": 0.007}, "spin_in_its_sphere_in_HSE06": {"s": -0.002, "p": -0.003, "d": 0.005}, "isotropic_a_MHz": {"HSE06": 15.0, "DD-PBE0": 15.0, "r²SCAN": 15.6, "PBEsol": 10.9}, "axial_b_MHz": {"HSE06": -0.52, "DD-PBE0": -0.52, "r²SCAN": -0.5, "PBEsol": -0.53}, "principal_values_in_HSE06_MHz": [15.8, 15.2, 14.0], "axis_of_b_in_HSE06": "-0.17 0.97 0.19"}, {"nucleus": "²⁹Si", "count": 1, "place_Å": "-1.82 1.79 -1.38", "from_the_nearest_atom_with_the_most_spin_Å": 3.07, "neighbours": "4 N at 1.72 to 1.74 Å", "spin_on_each_atom": {"HSE06": 0.001, "DD-PBE0": 0.001, "r²SCAN": 0.0, "PBEsol": 0.003}, "spin_in_its_sphere_in_HSE06": {"s": -0.001, "p": -0.004, "d": 0.003}, "isotropic_a_MHz": {"HSE06": 12.5, "DD-PBE0": 12.5, "r²SCAN": 13.0, "PBEsol": 8.18}, "axial_b_MHz": {"HSE06": -0.32, "DD-PBE0": -0.32, "r²SCAN": -0.28, "PBEsol": -0.3}, "principal_values_in_HSE06_MHz": [13.1, 12.6, 11.9], "axis_of_b_in_HSE06": "-0.45 0.84 -0.30"}, {"nucleus": "¹⁴N", "count": 1, "place_Å": "0.72 -1.22 0.06", "from_the_nearest_atom_with_the_most_spin_Å": 1.44, "neighbours": "1 O at 1.44 Å, 2 Si at 1.78 to 1.81 Å and 1 Al at 1.99 Å", "spin_on_each_atom": {"HSE06": 0.044, "DD-PBE0": 0.044, "r²SCAN": 0.046, "PBEsol": 0.049}, "spin_in_its_sphere_in_HSE06": {"s": 0.001, "p": 0.025}, "isotropic_a_MHz": {"HSE06": 1.74, "DD-PBE0": 1.73, "r²SCAN": 3.21, "PBEsol": 1.61}, "core's_part_of_a_in_HSE06_MHz": -2.1, "axial_b_MHz": {"HSE06": 3.45, "DD-PBE0": 3.43, "r²SCAN": 3.37, "PBEsol": 3.12}, "principal_values_in_HSE06_MHz": [8.64, -2.13, -1.28], "axis_of_b_in_HSE06": "0.22 0.78 -0.58", "quadrupole_coupling_eQVzz/h_MHz": {"HSE06": 5.54, "DD-PBE0": 5.55, "r²SCAN": 5.51, "PBEsol": 5.04}, "η_in_HSE06": 0.41}, {"nucleus": "²⁹Si", "count": 1, "place_Å": "0.88 -2.17 -1.44", "from_the_nearest_atom_with_the_most_spin_Å": 2.43, "neighbours": "4 N at 1.70 to 1.78 Å", "spin_on_each_atom": {"HSE06": 0.001, "DD-PBE0": 0.001, "r²SCAN": 0.001, "PBEsol": 0.002}, "spin_in_its_sphere_in_HSE06": {"d": 0.001}, "isotropic_a_MHz": {"HSE06": 2.72, "DD-PBE0": 2.69, "r²SCAN": 2.98, "PBEsol": 1.99}, "axial_b_MHz": {"HSE06": -0.61, "DD-PBE0": -0.61, "r²SCAN": -0.56, "PBEsol": -0.47}, "principal_values_in_HSE06_MHz": [3.49, 3.16, 1.49], "axis_of_b_in_HSE06": "-0.54 0.72 0.43"}], "agreement_between_methods": {"about": "Each is against HSE06. The overlap is 1 − Σ|s − s′|/Σ(|s| + |s′|) over all atoms, and is 1 where their spins are the same. The counts and the mean are over the shells above that have a principal value of 5 MHz or more in HSE06, and the mean is of the changes' sizes, in the principal value whose axis lies nearest to that of HSE06's largest. DD-PBE0 has nearly HSE06's share of exact exchange in this host, so their agreement is little test.", "DD-PBE0": {"overlap_of_the_atoms'_spins": 1.0, "shells_with_the_same_sign_of_a": "7 of 7", "same_strongest_shell": true, "mean_change_in_the_largest_principal_value_percent": 0}, "r²SCAN": {"overlap_of_the_atoms'_spins": 0.94, "shells_with_the_same_sign_of_a": "7 of 7", "same_strongest_shell": true, "mean_change_in_the_largest_principal_value_percent": 9}, "PBEsol": {"overlap_of_the_atoms'_spins": 0.84, "shells_with_the_same_sign_of_a": "7 of 7", "same_strongest_shell": true, "mean_change_in_the_largest_principal_value_percent": 25}}, "host_crystal": {"space_group": "P6_3/m", "primitive_cell_Å": ["0.0000 0.0000 -2.9061", "3.8027 -6.5865 0.0000", "-7.6055 0.0000 0.0000"], "supercell_matrix": [[0, 2, 1], [0, 1, -1], [-4, -1, 0]], "nearest_image_Å": 13.2}, "run_times": ["a rough start in PBEsol or PBEsol+U, an HSE06 relaxation, and the couplings in HSE06 and then in the three other methods, in VASP (169 atoms): 5,532 s on 16 vCPUs (AMD EPYC)."]}